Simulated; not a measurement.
{"formula": "InSb3Te6", "space_group": "P2_1/m", "property": "band gap under pressure", "method": {"name": "r²SCAN+rVV10, from cells of slightly less and more volume with the shape and atoms relaxed, at 0 K", "program": "dft", "known_error": "In our tests of r²SCAN on nine mostly stiff crystals without moments, the gap's dE/d ln V was on average 1.0 eV from the measured one and its dE/dP 7 meV per GPa, though a soft crystal's error per GPa can be many times that."}, "notes": ["The slopes leave out spin–orbit coupling, which can change them.", "The remaining notes are on the crystal's structure and ground state.", "Without spin–orbit coupling, a narrow gap in r²SCAN+rVV10 of a compound of Sb, Te, Hg or Tl can be too wide as well as too narrow."], "caution": "Some of these results are doubtful; see the notes after them.", "values": {"gap_slope_with_pressure_meV_per_GPa": -4.2, "gap_slope_with_log_volume_eV": 0.09, "least_direct_gap_slope_with_log_volume_eV": 1.23, "hydrostatic_bulk_modulus_GPa": 22.3}, "structure": {"cell": {"a": 12.768, "b": 4.25, "c": 14.131, "beta": 117.08}, "sites": [["In", "2e", 0.0472, 0.25, 0.4056], ["Sb", "2e", 0.2623, 0.25, 0.7664], ["Sb", "2e", 0.4471, 0.25, 0.3531], ["Sb", "2e", 0.9016, 0.25, 0.0655], ["Te", "2e", 0.1675, 0.25, 0.0917], ["Te", "2e", 0.4877, 0.25, 0.7661], ["Te", "2e", 0.6521, 0.25, 0.5494], ["Te", "2e", 0.6657, 0.25, 0.0717], ["Te", "2e", 0.8355, 0.25, 0.4263], ["Te", "2e", 0.9735, 0.25, 0.743]], "relaxed_in": "r²SCAN+rVV10", "starting_structure": "a calculated one from the Alexandria database"}, "ground_state": {"method": "r²SCAN+rVV10", "program": "dft", "energy_above_hull_meV_per_atom": 72, "band_gap_eV": 0.16, "band_gap_with_spin_orbit_eV": 0.17, "magnetic_order": "none"}, "notes_on_the_results": {"notes": ["With 1% less and more volume (steps of 0.01 in ln V), and the shape and atoms relaxed, the pressure changes by +0.23 and −0.21 GPa, which is a bulk modulus of 22.3 GPa. Each 1% of volume changes a by 0.46%, b by 0.16% and c by 0.16%, and the angles too.", "The r²SCAN+rVV10 gap changes by −1 meV when squeezed and by +1 meV when stretched, so dE/d ln V is 0.09 eV and dE/dP is −4.2 meV per GPa.", "The least direct gap changes by −14 meV when squeezed and by +11 meV when stretched, so its dE/d ln V is 1.23 eV and its dE/dP is −55.1 meV per GPa.", "A slope of under 1 eV in the volume is within the method's error, so even its sign is unsure.", "The remaining notes are on the crystal's structure and ground state.", "The ground state's band edges weren't searched for again with spin–orbit coupling, so its gap with that may be too wide."]}, "run_times": {"this_property": ["r²SCAN+rVV10 relaxation in a fixed cell, 9 runs (20 atoms, 70 k-points): from 27 s (4 steps) to 76 s (6 steps) on 16 vCPUs, summing to 8.1 min.", "r²SCAN+rVV10 single point with band energies, 3 runs (20 atoms, 40 k-points): from 47 s (bands at 86 k-points) to 51 s (bands at 85 k-points) on 16 vCPUs (Intel Xeon), summing to 2.4 min.", "Together these used 2.8 vCPU-hours."]}}